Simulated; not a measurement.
{"formula": "KLuFeO3", "space_group": "Cmcm", "property": "altermagnetism and spin splitting", "method": {"name": "r²SCAN+U (U = 2.5 eV on Fe)", "program": "dft", "known_error": "Its classing of a given order agreed with a second analysis for all 137 antiferromagnets in our tests, so it is as sure as the calculated order and structure."}, "notes": ["In the calculated order, spins are opposed in all of the Fe–Fe pairs at 3.47 Å and in none at 4.96 Å. The real crystal's pattern can be another.", "The remaining notes are on the crystal's structure and ground state.", "In our tests on oxides, the gap in r²SCAN with a U missed measured ones by 0.5 eV on average, and was about as often too wide as too narrow.", "r²SCAN+U can choose the wrong magnetic order, or give one to a crystal that really has none."], "caution": "The crystal's structure or ground state is in some doubt; see the notes after the results.", "values": {"is_altermagnet": false, "largest_spin_moment_within_a_sphere_μB": 3.11}, "structure": {"cell": {"a": 3.466, "b": 12.9, "c": 8.857}, "sites": [["K", "4c", 0, 0.3117, 0.25], ["Lu", "4a", 0, 0, 0], ["Fe", "4c", 0, 0.5862, 0.25], ["O", "4c", 0, 0.9843, 0.25], ["O", "8f", 0, 0.3923, 0.5391]], "relaxed_in": "r²SCAN+U (U = 2.5 eV on Fe)", "starting_structure": "a calculated one from the Open Quantum Materials Database"}, "ground_state": {"method": "r²SCAN+U", "program": "dft", "energy_above_hull_meV_per_atom": 162, "magnetic_order": "antiferromagnetic"}, "notes_on_the_results": {"notes": ["It isn't an altermagnet, since a translation takes one spin's atoms to the other's, which makes the two spins' bands the same at every k-point. None of the orders that were searched is one.", "The remaining notes are on the crystal's structure and ground state.", "The lowest calculated mixture of competing phases rests on the fitted energy of Fe, with which that metal's compounds are usually off by 0.1 eV for each of its atoms, and seldom by over 0.3. Alloys and other metal-rich compounds of Fe are left out in r²SCAN+U, and one of them might lower the mixture."]}}